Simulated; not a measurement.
{"formula": "MgGaAlO4", "space_group": "P4_122", "property": "electric field gradients and quadrupole couplings", "method": {"name": "r²SCAN", "program": "dft", "known_error": "In our tests on 74 crystals, 83 quadrupole couplings of various elements lay typically 10% from the measured ones, and within 25% four times in five, though small ones can be far off."}, "notes": ["The gradients are for atoms at rest. Vzz is the tensor's principal value of largest size. A coupling is the size of eQVzz/h, for the isotope's tabulated quadrupole moment Q (Stone, IAEA, INDC(NDS)-0833, 2021). A site's number counts its element's sites in the structure's order.", "The remaining notes are on the crystal's structure and ground state.", "The gap in r²SCAN is typically 20 to 30% too narrow, by our tests."], "caution": "Some of these results are doubtful; see the notes after them.", "values": {"sites": {"Mg": {"Vzz_1e21_V_per_m2": -0.3, "asymmetry": 0.41, "isotope": "25Mg", "quadrupole_coupling_size_MHz": 1.42, "highest_NQR_line_MHz": 0.414}, "Ga": {"Vzz_1e21_V_per_m2": -2.08, "asymmetry": 0.94, "isotope": "69Ga", "quadrupole_coupling_size_MHz": 8.58, "highest_NQR_line_MHz": 4.88}, "Al": {"Vzz_1e21_V_per_m2": -0.28, "asymmetry": 0.88, "Vzz_axis": "at right angles to c", "isotope": "27Al", "quadrupole_coupling_size_MHz": 0.995, "highest_NQR_line_MHz": 0.268}, "O1": {"Vzz_1e21_V_per_m2": 7.73, "asymmetry": 0.26, "isotope": "17O", "quadrupole_coupling_size_MHz": 4.78, "highest_NQR_line_MHz": 1.42}, "O2": {"Vzz_1e21_V_per_m2": 6.67, "asymmetry": 0.53, "isotope": "17O", "quadrupole_coupling_size_MHz": 4.13, "highest_NQR_line_MHz": 1.18}}}, "structure": {"cell": {"a": 5.769, "c": 8.107}, "sites": [["Mg", "4a", 0, 0.2483, 0], ["Ga", "4c", 0.254, 0.254, 0.375], ["Al", "4b", 0.5, 0.2478, 0], ["O", "8d", 0.0183, 0.2653, 0.7474], ["O", "8d", 0.2648, 0.4854, 0.985]], "relaxed_in": "r²SCAN", "starting_structure": "a calculated one from the Open Quantum Materials Database"}, "ground_state": {"method": "r²SCAN", "program": "dft", "energy_above_hull_meV_per_atom": 0, "magnetic_order": "none"}, "notes_on_the_results": {"notes": ["By Löwdin's projections, Al's p orbital along the axis of Vzz holds 0.43 electrons, and the two across it 0.45 each on average. These counts move charge from anions to cations, so they compare only between sites with like neighbours, and to about 0.03 electron. In our tests an imbalance of under 0.2 electron followed the gradient poorly.", "Where the asymmetry is near 1, Vzz's sign and axis say little."]}, "run_times": {"this_property": ["r²SCAN single point with electric field gradients (28 atoms, 150 k-points): 24 s on 4 vCPUs (AMD EPYC).", "r²SCAN single point (28 atoms, 150 k-points): 36 s on 4 vCPUs (AMD EPYC).", "Together these used 4.0 vCPU-minutes."]}}